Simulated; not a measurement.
{"formula": "La2Ni3IrSi4", "space_group": "P4mm", "property": "optical response and colour of a metal", "method": {"name": "r²SCAN", "program": "dft", "known_error": "In our tests on 21 metals, its reflectance near 633 nm missed the measured one by 4 percentage points in the median, but by 19 to 28 in copper, TiN and AuAl₂, and in an earlier test by 38 in VN."}, "notes": ["The spectrum is that of independent particles, without local fields or spin–orbit coupling. The free electrons' damping isn't calculated, but taken as 0.1 eV. The transitions between bands are smeared by 0.1 eV, and their lifetimes, which would smooth peaks and dips, are left out.", "A reflectance is a flat surface's at normal incidence, and the colour is that of its mirror reflection in daylight. They and ε are means over polarisations. The film is free-standing and has that mean ε, and the sunlight is AM1.5G. The sphere is far smaller than the wavelength, and a value for a range is a mean over photon energy.", "r²SCAN misplaces the f levels of La, so the transitions from or to them are unreliable.", "The lowest plasmon is taken as the first energy at which ε₁ rises through zero with an ε₂ under 2, or under 5 if that zero is sharp. The strongest peak of energy loss can lie far higher. Over 8 eV ε₁ often grazes zero, so the plasmon can be many eV wide, and another zero could have counted. Its energy hasn't been tested against measurement."], "structure": {"cell": {"a": 4.144, "c": 9.66}, "sites": [["La", "1a", 0, 0, 0], ["La", "1b", 0.5, 0.5, 0.4965], ["Ni", "1a", 0, 0, 0.6196], ["Ni", "2c", 0.5, 0, 0.2482], ["Ir", "1b", 0.5, 0.5, 0.8714], ["Si", "1a", 0, 0, 0.3665], ["Si", "1b", 0.5, 0.5, 0.1293], ["Si", "2c", 0.5, 0, 0.7383]], "relaxed_in": "r²SCAN", "starting_structure": "a calculated one, made by putting other elements into a structure from the Materials Project or the Crystallography Open Database and relaxing it with the learned potential PET-OMat"}, "values": {"unscreened_plasma_energy_of_free_electrons_eV": 4.07, "least_unscreened_plasma_energy_over_polarisations_eV": 2.34, "polarisation_of_plasmon_and_onset": "across c", "lowest_plasmon_eV": 15.73, "interband_onset_eV": null, "reflectance_percent": {"450 nm": 41, "550 nm": 48, "633 nm": 49, "650 nm": 50}, "permittivity_at_633_nm": {"ε1": -1.5, "ε2": 13}, "interband_ε2": {"0.5 eV": 85, "0.75 eV": 53, "1 eV": 34, "1.25 eV": 21, "1.5 eV": 14, "2 eV": 13, "3 eV": 9.5, "5 eV": 8.8}, "plasmonic_quality_−ε1/ε2_at_633_nm": 0.12, "colour_CIELAB": {"L*": 74, "a*": -1, "b*": 8, "C*": 8}, "sunlight_absorbed_by_an_opaque_piece_percent": 42, "daylight_through_a_10_nm_film_percent": 35, "width_of_hyperbolic_range_eV": 0.0, "absorption_of_a_small_sphere_in_water_um2_per_um3": {"400 to 700 nm": 21, "700 to 1350 nm": 6.9}, "mean_interband_ε2_from_800_to_2500_nm": 38}, "ground_state": {"method": "r²SCAN", "program": "dft", "energy_above_hull_meV_per_atom": 33, "magnetic_order": "none"}, "notes_on_the_results": {"notes": ["The free electrons' plasma energy is 4.07 eV (4.7 across c and 2.3 along c). The plasmon is given for light polarised across c, where the crystal conducts best. That polarisation's ε₁ first rises through zero at 2.77 eV, but with an ε₂ of 8.9 that is too damped to count as a plasmon. The lowest zero that is sharp, or has little loss, is the plasmon at 15.73 eV.", "Up to 8 eV, the mean ε₂ of the transitions between bands has a local peak of 9.7 at 4.7 eV. For light polarised across c, the ε₂ of the transitions between bands is already over 1 at 0.3 eV, the lowest energy that is looked at, so no onset is given. A clear window, in which it stays under 1 just above the plasmon, is looked for only where the plasmon lies under 5 eV.", "At 633 nm, depending on the polarisation, it reflects 50% across c and 47% along c, a contrast of 3 points.", "The absorption of a small sphere of it in water has no strong, clear peak between 0.5 and 5 eV, but rises to 48 μm² per μm³ by 5 eV. The sphere's plasmon needs ε₁ near −3.5 and a small ε₂.", "From 2.16 eV to 2.77 eV, ε₁ is negative for one polarisation and positive for another, and that is the widest of several such stretches. But to count as hyperbolic it has to be larger in size than ε₂ in both, and no such range is 0.05 eV wide. Within that stretch it comes nearest at 2.47 eV, where ε is −2.2 + 11i across c and 2.1 + 9.8i along c.", "The remaining notes are on the crystal's structure and ground state.", "The crystal lies 33 meV per atom above another structure of this formula, one from Alexandria in space group P-4m2."]}, "run_times": {"this_property": ["r²SCAN single point with independent-particle optics (10 atoms, 384 k-points, 192-point k-mesh for the optics, 152 bands, k·p interpolation between the k-points): 85 s on 4 vCPUs (AMD EPYC)."]}}